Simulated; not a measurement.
{"material": "amorphous Si₀.₈Ti₀.₂O₁.₂₂N₀.₅₂ on 4H-SiC", "family": "amorphous insulators on GaN and silicon carbide", "design": {"channel": "4H-SiC", "host": "Si", "guest": "Ti", "share": 0.2, "nitrogen": 0.3}, "what": "one periodic stack of amorphous Si₀.₈Ti₀.₂O₁.₂₂N₀.₅₂ and 4H-SiC(0001), with two interfaces", "formula": "Ti8C120H24N24O56Si152", "method": "Quenched from the melt with the learned potential PET-MAD, and partly relaxed in r²SCAN with the channel's inner planes held. The barriers use this stack's line-up, HSE06 edges for the channel, and dielectric-dependent PBE0 edges for the vibrating glass. The channel is two mirrored halves, whose backs are capped with hydrogen and face each other across a gap.", "check_against_measurements": {"summary": "Barriers for holes were compared with 18 photoemission values from three groups, mostly of simple oxides on GaN. A change of insulator within one group's values was 0.63 eV off, against 1.03 eV for predicting no change, but among the metal oxides alone it was hardly better than predicting no change. Barriers for electrons failed the same check (1.6 eV off, no better than no change), and oxynitrides, the interface's own dipole and the other properties are unchecked.", "properties": {"barrier for holes": {"bar": "missed, with an error in a change of 0.63 eV, where 0.5 was allowed and predicting no change gives 1.03", "least_change_taken_as_resolved": "0.65 eV"}}, "failed": {"barrier for electrons": "an error in a change of 1.63 eV, against a bar of 0.50 and 1.60 for predicting no change"}}, "known_limit": "Against 12 measured cases on GaN and SiC, ten of this method's conduction edges were within about 0.8 eV, as often high as low. MgO's was about 3 eV too low, and that of an oxide of Al and Ti 1.5 eV too high. So a change in the barrier for electrons between insulators was no better than predicting none.", "caveats": ["By our own rule, a cell is partly crystallised if its cations' strongest Bragg peak is over half a perfect crystal's. Glassy ones have 0.15 to 0.4 of it, and some lie between.", "The hybrid's gaps of these glasses can miss those of real films by about 2 eV either way. Silica's is 9.9 eV against a measured 8.9 (Afanas'ev and Stesmans, 2000), and MgO's barriers on GaN are 2.3 eV for holes and 0.1 for electrons, against a measured 1.2 and 2.8 (Supardan and colleagues, 2019)."], "against_photoemission": "This very pair wasn't compared. In the check's SiO₂ on 4H-SiC, the insulator's conduction edge over the channel's valence edge is 0.13 eV above one group's measured value, and the barrier for holes is 0.88 eV above one group's measured value. Nitrogen moves the valence edge, and this design may miss by another amount.", "quench_ps": 13.8, "partly_crystallised": false, "strongest_bragg_peak_of_the_cations": 0.253, "barriers_ev": {"electrons": 0.627, "holes": 1.671}, "r2scan_gap_at_one_k_point_ev": 1.168, "largest_force_left_ev_angstrom": 0.12, "structure_from_learned_potential": {"lattice_angstrom": [[9.228, 5.328, 0.0], [-9.228, 5.328, 0.0], [0.0, 0.0, 45.615]], "sites_fractional": [["Si", 0.9986, 0.4971, 0.5999], ["Si", 0.1648, 0.8281, 0.6002], ["Si", 0.0147, 0.0057, 0.6025], ["Si", 0.1747, 0.337, 0.6021], ["Si", 0.3302, 0.6664, 0.6007], ["Si", 0.3382, 0.1686, 0.6017], ["Si", 0.503, 0.5105, 0.6009], ["Si", 0.6699, 0.8431, 0.6011], ["Si", 0.506, 0.0024, 0.6018], ["Si", 0.6655, 0.3362, 0.6003], ["Si", 0.8326, 0.6739, 0.6007], ["Si", 0.84, 0.173, 0.601], ["C", 0.1648, 0.6641, 0.5856], ["C", 0.3359, 0.9993, 0.5883], ["C", 0.1736, 0.1695, 0.5871], ["C", 0.3366, 0.5051, 0.5868], ["C", 0.5006, 0.8356, 0.5878], ["C", 0.5005, 0.3389, 0.5875], ["C", 0.6687, 0.6753, 0.5862], ["C", 0.8415, 0.006, 0.589], ["C", 0.6709, 0.1698, 0.587], ["C", 0.8327, 0.5035, 0.5879], ["C", 0.0023, 0.8356, 0.5871], ["C", 0.0032, 0.3339, 0.587], ["Si", 0.1662, 0.6658, 0.5451], ["Si", 0.3338, 0.9997, 0.5461], ["Si", 0.1681, 0.167, 0.5459], ["Si", 0.3338, 0.5008, 0.5457], ["Si", 0.4998, 0.8335, 0.5459], ["Si", 0.4994, 0.3344, 0.5458], ["Si", 0.6667, 0.6684, 0.5454], ["Si", 0.8353, 0.0012, 0.5462], ["Si", 0.6675, 0.1671, 0.5456], ["Si", 0.833, 0.5007, 0.5458], ["Si", 0.0003, 0.8339, 0.5457], ["Si", 0.0003, 0.333, 0.5457], ["C", 0.1667, 0.5, 0.5319], ["C", 0.3333, 0.8333, 0.5319], ["C", 0.1667, 1.0, 0.5319], ["C", 0.3333, 0.3333, 0.5319], ["C", 0.5, 0.6667, 0.5319], ["C", 0.5, 0.1667, 0.5319], ["C", 0.6667, 0.5, 0.5319], ["C", 0.8333, 0.8333, 0.5319], ["C", 0.6667, 1.0, 0.5319], ["C", 0.8333, 0.3333, 0.5319], ["C", 0.0, 0.6667, 0.5319], ["C", 0.0, 0.1667, 0.5319], ["Si", 0.1667, 0.5, 0.4904], ["Si", 0.3333, 0.8333, 0.4904], ["Si", 0.1667, 1.0, 0.4904], ["Si", 0.3333, 0.3333, 0.4904], ["Si", 0.5, 0.6667, 0.4904], ["Si", 0.5, 0.1667, 0.4904], ["Si", 0.6667, 0.5, 0.4904], ["Si", 0.8333, 0.8333, 0.4904], ["Si", 0.6667, 1.0, 0.4904], ["Si", 0.8333, 0.3333, 0.4904], ["Si", 0.0, 0.6667, 0.4904], ["Si", 0.0, 0.1667, 0.4904], ["C", 0.1667, 0.6667, 0.4765], ["C", 0.3333, 0.0, 0.4765], ["C", 0.1667, 0.1667, 0.4765], ["C", 0.3333, 0.5, 0.4765], ["C", 0.5, 0.8333, 0.4765], ["C", 0.5, 0.3333, 0.4765], ["C", 0.6667, 0.6667, 0.4765], ["C", 0.8333, 0.0, 0.4765], ["C", 0.6667, 0.1667, 0.4765], ["C", 0.8333, 0.5, 0.4765], ["C", 0.0, 0.8333, 0.4765], ["C", 0.0, 0.3333, 0.4765], ["Si", 0.1667, 0.6667, 0.4352], ["Si", 0.3333, 0.0, 0.4352], ["Si", 0.1667, 0.1667, 0.4352], ["Si", 0.3333, 0.5, 0.4352], ["Si", 0.5, 0.8333, 0.4352], ["Si", 0.5, 0.3333, 0.4352], ["Si", 0.6667, 0.6667, 0.4352], ["Si", 0.8333, 0.0, 0.4352], ["Si", 0.6667, 0.1667, 0.4352], ["Si", 0.8333, 0.5, 0.4352], ["Si", 0.0, 0.8333, 0.4352], ["Si", 0.0, 0.3333, 0.4352], ["C", 1.0, 0.5, 0.4215], ["C", 0.1667, 0.8333, 0.4215], ["C", 0.0, 0.0, 0.4215], ["C", 0.1667, 0.3333, 0.4215], ["C", 0.3333, 0.6667, 0.4215], ["C", 0.3333, 0.1667, 0.4215], ["C", 0.5, 0.5, 0.4215], ["C", 0.6667, 0.8333, 0.4215], ["C", 0.5, 1.0, 0.4215], ["C", 0.6667, 0.3333, 0.4215], ["C", 0.8333, 0.6667, 0.4215], ["C", 0.8333, 0.1667, 0.4215], ["Si", 1.0, 0.5, 0.38], ["Si", 0.1667, 0.8333, 0.38], ["Si", 0.0, 0.0, 0.38], ["Si", 0.1667, 0.3333, 0.38], ["Si", 0.3333, 0.6667, 0.38], ["Si", 0.3333, 0.1667, 0.38], ["Si", 0.5, 0.5, 0.38], ["Si", 0.6667, 0.8333, 0.38], ["Si", 0.5, 1.0, 0.38], ["Si", 0.6667, 0.3333, 0.38], ["Si", 0.8333, 0.6667, 0.38], ["Si", 0.8333, 0.1667, 0.38], ["C", 0.1667, 0.6667, 0.3662], ["C", 0.3333, 0.0, 0.3662], ["C", 0.1667, 0.1667, 0.3662], ["C", 0.3333, 0.5, 0.3662], ["C", 0.5, 0.8333, 0.3662], ["C", 0.5, 0.3333, 0.3662], ["C", 0.6667, 0.6667, 0.3662], ["C", 0.8333, 0.0, 0.3662], ["C", 0.6667, 0.1667, 0.3662], ["C", 0.8333, 0.5, 0.3662], ["C", 0.0, 0.8333, 0.3662], ["C", 0.0, 0.3333, 0.3662], ["H", 0.1667, 0.6667, 0.3427], ["H", 0.3333, 0.0, 0.3427], ["H", 0.1667, 0.1667, 0.3427], ["H", 0.3333, 0.5, 0.3427], ["H", 0.5, 0.8333, 0.3427], ["H", 0.5, 0.3333, 0.3427], ["H", 0.6667, 0.6667, 0.3427], ["H", 0.8333, 0.0, 0.3427], ["H", 0.6667, 0.1667, 0.3427], ["H", 0.8333, 0.5, 0.3427], ["H", 0.0, 0.8333, 0.3427], ["H", 0.0, 0.3333, 0.3427], ["Si", 0.9957, 0.5043, 0.9981], ["Si", 0.1713, 0.8386, 0.0032], ["Si", 0.0014, 0.0008, 0.0011], ["Si", 0.1605, 0.3233, 0.9951], ["Si", 0.3268, 0.6636, 0.9942], ["Si", 0.332, 0.1653, 0.0026], ["Si", 0.5002, 0.5012, 1.0], ["Si", 0.6669, 0.8326, 0.0004], ["Si", 0.4998, 0.0036, 0.001], ["Si", 0.669, 0.3377, 0.0005], ["Si", 0.8344, 0.6684, 0.0018], ["Si", 0.8277, 0.1629, 0.0018], ["C", 0.167, 0.6653, 0.0129], ["C", 0.3362, 0.003, 0.0167], ["C", 0.1664, 0.1684, 0.014], ["C", 0.3271, 0.4972, 0.0098], ["C", 0.4957, 0.8301, 0.011], ["C", 0.5001, 0.3347, 0.0136], ["C", 0.6654, 0.667, 0.0143], ["C", 0.8322, 0.9979, 0.0154], ["C", 0.6652, 0.1692, 0.0144], ["C", 0.8332, 0.5011, 0.015], ["C", 0.0011, 0.8348, 0.0147], ["C", 0.9993, 0.3342, 0.0108], ["Si", 0.1673, 0.6657, 0.0546], ["Si", 0.334, 0.0005, 0.0566], ["Si", 0.1663, 0.1676, 0.0553], ["Si", 0.331, 0.4995, 0.0536], ["Si", 0.4981, 0.8317, 0.0542], ["Si", 0.5004, 0.3339, 0.0553], ["Si", 0.6664, 0.6669, 0.0555], ["Si", 0.8331, 0.9993, 0.0558], ["Si", 0.6663, 0.1673, 0.0556], ["Si", 0.8338, 0.5, 0.0556], ["Si", 0.9999, 0.8336, 0.0557], ["Si", 0.0009, 0.3341, 0.054], ["C", 0.1667, 0.5, 0.0689], ["C", 0.3333, 0.8333, 0.0689], ["C", 0.1667, 1.0, 0.0689], ["C", 0.3333, 0.3333, 0.0689], ["C", 0.5, 0.6667, 0.0689], ["C", 0.5, 0.1667, 0.0689], ["C", 0.6667, 0.5, 0.0689], ["C", 0.8333, 0.8333, 0.0689], ["C", 0.6667, 1.0, 0.0689], ["C", 0.8333, 0.3333, 0.0689], ["C", 0.0, 0.6667, 0.0689], ["C", 0.0, 0.1667, 0.0689], ["Si", 0.1667, 0.5, 0.1104], ["Si", 0.3333, 0.8333, 0.1104], ["Si", 0.1667, 1.0, 0.1104], ["Si", 0.3333, 0.3333, 0.1104], ["Si", 0.5, 0.6667, 0.1104], ["Si", 0.5, 0.1667, 0.1104], ["Si", 0.6667, 0.5, 0.1104], ["Si", 0.8333, 0.8333, 0.1104], ["Si", 0.6667, 1.0, 0.1104], ["Si", 0.8333, 0.3333, 0.1104], ["Si", 0.0, 0.6667, 0.1104], ["Si", 0.0, 0.1667, 0.1104], ["C", 0.1667, 0.6667, 0.1242], ["C", 0.3333, 0.0, 0.1242], ["C", 0.1667, 0.1667, 0.1242], ["C", 0.3333, 0.5, 0.1242], ["C", 0.5, 0.8333, 0.1242], ["C", 0.5, 0.3333, 0.1242], ["C", 0.6667, 0.6667, 0.1242], ["C", 0.8333, 0.0, 0.1242], ["C", 0.6667, 0.1667, 0.1242], ["C", 0.8333, 0.5, 0.1242], ["C", 0.0, 0.8333, 0.1242], ["C", 0.0, 0.3333, 0.1242], ["Si", 0.1667, 0.6667, 0.1656], ["Si", 0.3333, 0.0, 0.1656], ["Si", 0.1667, 0.1667, 0.1656], ["Si", 0.3333, 0.5, 0.1656], ["Si", 0.5, 0.8333, 0.1656], ["Si", 0.5, 0.3333, 0.1656], ["Si", 0.6667, 0.6667, 0.1656], ["Si", 0.8333, 0.0, 0.1656], ["Si", 0.6667, 0.1667, 0.1656], ["Si", 0.8333, 0.5, 0.1656], ["Si", 0.0, 0.8333, 0.1656], ["Si", 0.0, 0.3333, 0.1656], ["C", 1.0, 0.5, 0.1793], ["C", 0.1667, 0.8333, 0.1793], ["C", 0.0, 0.0, 0.1793], ["C", 0.1667, 0.3333, 0.1793], ["C", 0.3333, 0.6667, 0.1793], ["C", 0.3333, 0.1667, 0.1793], ["C", 0.5, 0.5, 0.1793], ["C", 0.6667, 0.8333, 0.1793], ["C", 0.5, 1.0, 0.1793], ["C", 0.6667, 0.3333, 0.1793], ["C", 0.8333, 0.6667, 0.1793], ["C", 0.8333, 0.1667, 0.1793], ["Si", 1.0, 0.5, 0.2208], ["Si", 0.1667, 0.8333, 0.2208], ["Si", 0.0, 0.0, 0.2208], ["Si", 0.1667, 0.3333, 0.2208], ["Si", 0.3333, 0.6667, 0.2208], ["Si", 0.3333, 0.1667, 0.2208], ["Si", 0.5, 0.5, 0.2208], ["Si", 0.6667, 0.8333, 0.2208], ["Si", 0.5, 1.0, 0.2208], ["Si", 0.6667, 0.3333, 0.2208], ["Si", 0.8333, 0.6667, 0.2208], ["Si", 0.8333, 0.1667, 0.2208], ["C", 0.1667, 0.6667, 0.2346], ["C", 0.3333, 0.0, 0.2346], ["C", 0.1667, 0.1667, 0.2346], ["C", 0.3333, 0.5, 0.2346], ["C", 0.5, 0.8333, 0.2346], ["C", 0.5, 0.3333, 0.2346], ["C", 0.6667, 0.6667, 0.2346], ["C", 0.8333, 0.0, 0.2346], ["C", 0.6667, 0.1667, 0.2346], ["C", 0.8333, 0.5, 0.2346], ["C", 0.0, 0.8333, 0.2346], ["C", 0.0, 0.3333, 0.2346], ["H", 0.1667, 0.6667, 0.2581], ["H", 0.3333, 0.0, 0.2581], ["H", 0.1667, 0.1667, 0.2581], ["H", 0.3333, 0.5, 0.2581], ["H", 0.5, 0.8333, 0.2581], ["H", 0.5, 0.3333, 0.2581], ["H", 0.6667, 0.6667, 0.2581], ["H", 0.8333, 0.0, 0.2581], ["H", 0.6667, 0.1667, 0.2581], ["H", 0.8333, 0.5, 0.2581], ["H", 0.0, 0.8333, 0.2581], ["H", 0.0, 0.3333, 0.2581], ["Si", 0.1681, 0.5178, 0.7023], ["Si", 0.6794, 0.2037, 0.7006], ["Si", 0.0074, 0.715, 0.8923], ["O", 0.3216, 0.1403, 0.967], ["O", 0.6852, 0.8471, 0.964], ["Si", 0.5117, 0.1711, 0.6514], ["Ti", 0.9911, 0.4518, 0.8778], ["O", 0.4499, 0.3192, 0.9246], ["Si", 0.7222, 0.0015, 0.7931], ["N", 0.1785, 0.1513, 0.905], ["O", 0.1853, 0.1887, 0.6843], ["O", 0.7797, 0.8883, 0.7961], ["O", 0.3268, 0.6731, 0.8407], ["O", 0.5952, 0.3747, 0.7684], ["Ti", 0.3708, 0.2506, 0.836], ["O", 0.8312, 0.6646, 0.9662], ["O", 0.3054, 0.6692, 0.6364], ["N", 0.6711, 0.8535, 0.6403], ["O", 0.9233, 0.9501, 0.6849], ["O", 0.2171, 0.868, 0.81], ["O", 0.4928, 0.8158, 0.7232], ["Ti", 0.3717, 0.8281, 0.8095], ["O", 0.4404, 0.2209, 0.8721], ["O", 0.896, 0.5404, 0.8982], ["O", 0.4147, 0.7737, 0.896], ["O", 0.8368, 0.1761, 0.6402], ["O", 0.3644, 0.1579, 0.6376], ["O", 0.7994, 0.3334, 0.6806], ["O", 0.3575, 0.0419, 0.9179], ["O", 0.1224, 0.7521, 0.9184], ["O", 0.9573, 0.7895, 0.7749], ["Si", 0.6692, 0.932, 0.7273], ["Si", 0.1943, 0.3384, 0.6725], ["N", 0.0039, 0.4928, 0.6378], ["Ti", 0.4188, 0.6455, 0.7412], ["N", 0.9365, 0.8168, 0.8316], ["Si", 0.1149, 0.863, 0.8364], ["Si", 0.562, 0.4892, 0.7847], ["O", 0.9269, 0.8077, 0.8899], ["Si", 0.8254, 0.9983, 0.9535], ["O", 0.4439, 0.1417, 0.8181], ["Si", 0.1445, 0.6914, 0.9498], ["N", 0.689, 0.0451, 0.6947], ["O", 0.4602, 0.4093, 0.8136], ["Si", 0.2736, 0.7356, 0.8709], ["N", 0.936, 0.0437, 0.8644], ["Si", 0.0027, 0.6815, 0.7598], ["N", 0.1985, 0.8539, 0.9665], ["N", 0.0481, 0.354, 0.6867], ["N", 0.3677, 0.7209, 0.7785], ["Si", 0.8424, 0.7798, 0.7991], ["O", 0.7087, 0.616, 0.7991], ["O", 0.1468, 0.792, 0.6355], ["Si", 0.1543, 0.6543, 0.6495], ["Si", 0.5194, 0.489, 0.9304], ["Si", 0.7436, 0.3797, 0.7588], ["N", 0.1851, 0.559, 0.891], ["Si", 0.118, 0.1308, 0.8683], ["O", 0.677, 0.6834, 0.6847], ["Si", 0.8478, 0.1003, 0.8883], ["O", 0.6871, 0.36, 0.9646], ["O", 0.9201, 0.7218, 0.704], ["N", 0.993, 0.5388, 0.9608], ["O", 0.8617, 0.538, 0.7469], ["N", 0.7572, 0.8438, 0.7323], ["Si", 0.8534, 0.2981, 0.8172], ["Si", 0.9297, 0.3432, 0.6608], ["Si", 0.8214, 0.8011, 0.7036], ["O", 0.8114, 0.6893, 0.636], ["O", 0.683, 0.5582, 0.9197], ["Si", 0.3566, 0.1834, 0.9045], ["O", 0.5258, 0.5489, 0.6364], ["Ti", 0.5646, 0.8494, 0.861], ["O", 0.4857, 0.5439, 0.7621], ["O", 0.677, 0.0298, 0.8797], ["N", 0.8979, 0.0664, 0.9209], ["Si", 0.0751, 0.1399, 0.9364], ["O", 0.1816, 0.033, 0.8506], ["N", 0.206, 0.538, 0.7384], ["O", 0.0703, 0.6118, 0.7828], ["O", 0.4216, 0.5453, 0.9143], ["O", 0.1915, 0.449, 0.7951], ["N", 0.1153, 0.7426, 0.8625], ["O", 0.5074, 0.5119, 0.9649], ["O", 0.6782, 0.0141, 0.7595], ["Ti", 0.1979, 0.4488, 0.8343], ["N", 0.5795, 0.9584, 0.8187], ["Si", 0.341, 0.0096, 0.9528], ["O", 0.3905, 0.913, 0.8577], ["Si", 0.6701, 0.0009, 0.6572], ["O", 0.3082, 0.4963, 0.6912], ["N", 0.9885, 0.0084, 0.964], ["Si", 0.8613, 0.8555, 0.8615], ["O", 0.1508, 0.2907, 0.9583], ["O", 0.8045, 0.1305, 0.9669], ["N", 0.2915, 0.6581, 0.953], ["O", 0.8153, 0.3571, 0.7881], ["O", 0.701, 0.256, 0.7342], ["Si", 0.6689, 0.6905, 0.6502], ["Si", 0.0928, 0.7759, 0.702], ["O", 0.0546, 0.0092, 0.637], ["Ti", 0.8053, 0.5176, 0.9425], ["N", 0.5357, 0.0253, 0.6404], ["Si", 0.087, 0.0234, 0.6724], ["N", 0.2175, 0.2892, 0.8492], ["O", 0.5266, 0.1808, 0.6867], ["O", 0.7243, 0.2577, 0.8412], ["N", 0.6809, 0.7812, 0.8611], ["N", 0.0072, 0.4102, 0.8374], ["O", 0.9132, 0.274, 0.8911], ["N", 0.1854, 0.3392, 0.6373], ["N", 0.1483, 0.6595, 0.6869], ["O", 0.8541, 0.1541, 0.806], ["Si", 0.194, 0.5741, 0.7735], ["O", 0.644, 0.3176, 0.6359], ["Si", 0.3273, 0.623, 0.9173], ["Ti", 0.5417, 0.0994, 0.8441], ["O", 0.1308, 0.7763, 0.7367], ["O", 0.4889, 0.0193, 0.9654], ["O", 0.1627, 0.9328, 0.6856]]}, "structure_after_r2scan": {"lattice_angstrom": [[9.228, 5.328, 0.0], [-9.228, 5.328, 0.0], [0.0, 0.0, 45.615]], "sites_fractional": [["Si", 0.9976, 0.4961, 0.5997], ["Si", 0.164, 0.8277, 0.6], ["Si", 0.0127, 0.0037, 0.6024], ["Si", 0.1759, 0.3363, 0.602], ["Si", 0.329, 0.6648, 0.6005], ["Si", 0.3366, 0.1666, 0.6016], ["Si", 0.5014, 0.5058, 0.6006], ["Si", 0.6665, 0.8387, 0.6011], ["Si", 0.5047, 0.0004, 0.601], ["Si", 0.6641, 0.3331, 0.6001], ["Si", 0.8316, 0.6717, 0.6005], ["Si", 0.841, 0.174, 0.6009], ["C", 0.1642, 0.6636, 0.5856], ["C", 0.3346, 0.9978, 0.588], ["C", 0.1719, 0.1677, 0.5871], ["C", 0.3366, 0.5044, 0.5867], ["C", 0.4991, 0.8334, 0.5876], ["C", 0.4994, 0.3362, 0.5873], ["C", 0.6672, 0.6723, 0.5863], ["C", 0.8393, 0.0036, 0.5896], ["C", 0.6701, 0.1682, 0.5868], ["C", 0.8312, 0.5016, 0.5879], ["C", 0.0011, 0.8341, 0.5871], ["C", 0.0045, 0.3341, 0.5866], ["Si", 0.166, 0.6656, 0.545], ["Si", 0.3334, 0.9994, 0.546], ["Si", 0.1678, 0.1668, 0.5459], ["Si", 0.3338, 0.5008, 0.5457], ["Si", 0.4995, 0.833, 0.5457], ["Si", 0.4991, 0.3339, 0.5458], ["Si", 0.6664, 0.6679, 0.5454], ["Si", 0.835, 0.0008, 0.5464], ["Si", 0.6674, 0.1669, 0.5456], ["Si", 0.8327, 0.5003, 0.5458], ["Si", 0.0001, 0.8336, 0.5457], ["Si", 0.001, 0.3332, 0.5456], ["C", 0.1667, 0.5, 0.5319], ["C", 0.3333, 0.8333, 0.5319], ["C", 0.1667, 1.0, 0.5319], ["C", 0.3333, 0.3333, 0.5319], ["C", 0.5, 0.6667, 0.5319], ["C", 0.5, 0.1667, 0.5319], ["C", 0.6667, 0.5, 0.5319], ["C", 0.8333, 0.8333, 0.5319], ["C", 0.6667, 1.0, 0.5319], ["C", 0.8333, 0.3333, 0.5319], ["C", 0.0, 0.6667, 0.5319], ["C", 0.0, 0.1667, 0.5319], ["Si", 0.1667, 0.5, 0.4904], ["Si", 0.3333, 0.8333, 0.4904], ["Si", 0.1667, 1.0, 0.4904], ["Si", 0.3333, 0.3333, 0.4904], ["Si", 0.5, 0.6667, 0.4904], ["Si", 0.5, 0.1667, 0.4904], ["Si", 0.6667, 0.5, 0.4904], ["Si", 0.8333, 0.8333, 0.4904], ["Si", 0.6667, 1.0, 0.4904], ["Si", 0.8333, 0.3333, 0.4904], ["Si", 0.0, 0.6667, 0.4904], ["Si", 0.0, 0.1667, 0.4904], ["C", 0.1667, 0.6667, 0.4765], ["C", 0.3333, 0.0, 0.4765], ["C", 0.1667, 0.1667, 0.4765], ["C", 0.3333, 0.5, 0.4765], ["C", 0.5, 0.8333, 0.4765], ["C", 0.5, 0.3333, 0.4765], ["C", 0.6667, 0.6667, 0.4765], ["C", 0.8333, 0.0, 0.4765], ["C", 0.6667, 0.1667, 0.4765], ["C", 0.8333, 0.5, 0.4765], ["C", 0.0, 0.8333, 0.4765], ["C", 0.0, 0.3333, 0.4765], ["Si", 0.1667, 0.6667, 0.4352], ["Si", 0.3333, 0.0, 0.4352], ["Si", 0.1667, 0.1667, 0.4352], ["Si", 0.3333, 0.5, 0.4352], ["Si", 0.5, 0.8333, 0.4352], ["Si", 0.5, 0.3333, 0.4352], ["Si", 0.6667, 0.6667, 0.4352], ["Si", 0.8333, 0.0, 0.4352], ["Si", 0.6667, 0.1667, 0.4352], ["Si", 0.8333, 0.5, 0.4352], ["Si", 0.0, 0.8333, 0.4352], ["Si", 0.0, 0.3333, 0.4352], ["C", 1.0, 0.5, 0.4215], ["C", 0.1667, 0.8333, 0.4215], ["C", 0.0, 0.0, 0.4215], ["C", 0.1667, 0.3333, 0.4215], ["C", 0.3333, 0.6667, 0.4215], ["C", 0.3333, 0.1667, 0.4215], ["C", 0.5, 0.5, 0.4215], ["C", 0.6667, 0.8333, 0.4215], ["C", 0.5, 1.0, 0.4215], ["C", 0.6667, 0.3333, 0.4215], ["C", 0.8333, 0.6667, 0.4215], ["C", 0.8333, 0.1667, 0.4215], ["Si", 1.0, 0.5, 0.38], ["Si", 0.1667, 0.8333, 0.38], ["Si", 0.0, 0.0, 0.38], ["Si", 0.1667, 0.3333, 0.38], ["Si", 0.3333, 0.6667, 0.38], ["Si", 0.3333, 0.1667, 0.38], ["Si", 0.5, 0.5, 0.38], ["Si", 0.6667, 0.8333, 0.38], ["Si", 0.5, 1.0, 0.38], ["Si", 0.6667, 0.3333, 0.38], ["Si", 0.8333, 0.6667, 0.38], ["Si", 0.8333, 0.1667, 0.38], ["C", 0.1667, 0.6667, 0.3662], ["C", 0.3333, 0.0, 0.3662], ["C", 0.1667, 0.1667, 0.3662], ["C", 0.3333, 0.5, 0.3662], ["C", 0.5, 0.8333, 0.3662], ["C", 0.5, 0.3333, 0.3662], ["C", 0.6667, 0.6667, 0.3662], ["C", 0.8333, 0.0, 0.3662], ["C", 0.6667, 0.1667, 0.3662], ["C", 0.8333, 0.5, 0.3662], ["C", 0.0, 0.8333, 0.3662], ["C", 0.0, 0.3333, 0.3662], ["H", 0.1667, 0.6667, 0.3427], ["H", 0.3333, 0.0, 0.3427], ["H", 0.1667, 0.1667, 0.3427], ["H", 0.3333, 0.5, 0.3427], ["H", 0.5, 0.8333, 0.3427], ["H", 0.5, 0.3333, 0.3427], ["H", 0.6667, 0.6667, 0.3427], ["H", 0.8333, 0.0, 0.3427], ["H", 0.6667, 0.1667, 0.3427], ["H", 0.8333, 0.5, 0.3427], ["H", 0.0, 0.8333, 0.3427], ["H", 0.0, 0.3333, 0.3427], ["Si", 0.9944, 0.5018, 0.9982], ["Si", 0.1698, 0.8361, 0.0028], ["Si", 0.0004, 0.9985, 0.0012], ["Si", 0.1597, 0.3206, 0.995], ["Si", 0.3256, 0.6605, 0.9945], ["Si", 0.3307, 0.1628, 0.0023], ["Si", 0.4986, 0.4983, 0.9997], ["Si", 0.6652, 0.8306, 0.0004], ["Si", 0.4991, 0.0016, 0.0008], ["Si", 0.6674, 0.335, 0.0006], ["Si", 0.8325, 0.666, 0.0016], ["Si", 0.8269, 0.1613, 0.0015], ["C", 0.166, 0.6633, 0.013], ["C", 0.3351, 0.0008, 0.0164], ["C", 0.1658, 0.1662, 0.014], ["C", 0.3266, 0.4947, 0.0097], ["C", 0.4948, 0.8286, 0.011], ["C", 0.4986, 0.3324, 0.0135], ["C", 0.6637, 0.6648, 0.014], ["C", 0.8311, 0.9964, 0.0153], ["C", 0.6647, 0.1672, 0.0143], ["C", 0.8317, 0.4991, 0.0149], ["C", 0.9998, 0.8324, 0.0145], ["C", 0.9985, 0.332, 0.0106], ["Si", 0.1671, 0.6653, 0.0546], ["Si", 0.3339, 0.0003, 0.0564], ["Si", 0.1663, 0.1673, 0.0552], ["Si", 0.3308, 0.4989, 0.0536], ["Si", 0.4979, 0.8314, 0.0542], ["Si", 0.5001, 0.3333, 0.0551], ["Si", 0.6661, 0.6665, 0.0553], ["Si", 0.8329, 0.999, 0.0557], ["Si", 0.6661, 0.167, 0.0555], ["Si", 0.8334, 0.4997, 0.0555], ["Si", 0.9997, 0.8331, 0.0556], ["Si", 0.0007, 0.3336, 0.0539], ["C", 0.1667, 0.5, 0.0689], ["C", 0.3333, 0.8333, 0.0689], ["C", 0.1667, 1.0, 0.0689], ["C", 0.3333, 0.3333, 0.0689], ["C", 0.5, 0.6667, 0.0689], ["C", 0.5, 0.1667, 0.0689], ["C", 0.6667, 0.5, 0.0689], ["C", 0.8333, 0.8333, 0.0689], ["C", 0.6667, 1.0, 0.0689], ["C", 0.8333, 0.3333, 0.0689], ["C", 0.0, 0.6667, 0.0689], ["C", 0.0, 0.1667, 0.0689], ["Si", 0.1667, 0.5, 0.1104], ["Si", 0.3333, 0.8333, 0.1104], ["Si", 0.1667, 1.0, 0.1104], ["Si", 0.3333, 0.3333, 0.1104], ["Si", 0.5, 0.6667, 0.1104], ["Si", 0.5, 0.1667, 0.1104], ["Si", 0.6667, 0.5, 0.1104], ["Si", 0.8333, 0.8333, 0.1104], ["Si", 0.6667, 1.0, 0.1104], ["Si", 0.8333, 0.3333, 0.1104], ["Si", 0.0, 0.6667, 0.1104], ["Si", 0.0, 0.1667, 0.1104], ["C", 0.1667, 0.6667, 0.1242], ["C", 0.3333, 0.0, 0.1242], ["C", 0.1667, 0.1667, 0.1242], ["C", 0.3333, 0.5, 0.1242], ["C", 0.5, 0.8333, 0.1242], ["C", 0.5, 0.3333, 0.1242], ["C", 0.6667, 0.6667, 0.1242], ["C", 0.8333, 0.0, 0.1242], ["C", 0.6667, 0.1667, 0.1242], ["C", 0.8333, 0.5, 0.1242], ["C", 0.0, 0.8333, 0.1242], ["C", 0.0, 0.3333, 0.1242], ["Si", 0.1667, 0.6667, 0.1656], ["Si", 0.3333, 0.0, 0.1656], ["Si", 0.1667, 0.1667, 0.1656], ["Si", 0.3333, 0.5, 0.1656], ["Si", 0.5, 0.8333, 0.1656], ["Si", 0.5, 0.3333, 0.1656], ["Si", 0.6667, 0.6667, 0.1656], ["Si", 0.8333, 0.0, 0.1656], ["Si", 0.6667, 0.1667, 0.1656], ["Si", 0.8333, 0.5, 0.1656], ["Si", 0.0, 0.8333, 0.1656], ["Si", 0.0, 0.3333, 0.1656], ["C", 1.0, 0.5, 0.1793], ["C", 0.1667, 0.8333, 0.1793], ["C", 0.0, 0.0, 0.1793], ["C", 0.1667, 0.3333, 0.1793], ["C", 0.3333, 0.6667, 0.1793], ["C", 0.3333, 0.1667, 0.1793], ["C", 0.5, 0.5, 0.1793], ["C", 0.6667, 0.8333, 0.1793], ["C", 0.5, 1.0, 0.1793], ["C", 0.6667, 0.3333, 0.1793], ["C", 0.8333, 0.6667, 0.1793], ["C", 0.8333, 0.1667, 0.1793], ["Si", 1.0, 0.5, 0.2208], ["Si", 0.1667, 0.8333, 0.2208], ["Si", 0.0, 0.0, 0.2208], ["Si", 0.1667, 0.3333, 0.2208], ["Si", 0.3333, 0.6667, 0.2208], ["Si", 0.3333, 0.1667, 0.2208], ["Si", 0.5, 0.5, 0.2208], ["Si", 0.6667, 0.8333, 0.2208], ["Si", 0.5, 1.0, 0.2208], ["Si", 0.6667, 0.3333, 0.2208], ["Si", 0.8333, 0.6667, 0.2208], ["Si", 0.8333, 0.1667, 0.2208], ["C", 0.1667, 0.6667, 0.2346], ["C", 0.3333, 0.0, 0.2346], ["C", 0.1667, 0.1667, 0.2346], ["C", 0.3333, 0.5, 0.2346], ["C", 0.5, 0.8333, 0.2346], ["C", 0.5, 0.3333, 0.2346], ["C", 0.6667, 0.6667, 0.2346], ["C", 0.8333, 0.0, 0.2346], ["C", 0.6667, 0.1667, 0.2346], ["C", 0.8333, 0.5, 0.2346], ["C", 0.0, 0.8333, 0.2346], ["C", 0.0, 0.3333, 0.2346], ["H", 0.1667, 0.6667, 0.2581], ["H", 0.3333, 0.0, 0.2581], ["H", 0.1667, 0.1667, 0.2581], ["H", 0.3333, 0.5, 0.2581], ["H", 0.5, 0.8333, 0.2581], ["H", 0.5, 0.3333, 0.2581], ["H", 0.6667, 0.6667, 0.2581], ["H", 0.8333, 0.0, 0.2581], ["H", 0.6667, 0.1667, 0.2581], ["H", 0.8333, 0.5, 0.2581], ["H", 0.0, 0.8333, 0.2581], ["H", 0.0, 0.3333, 0.2581], ["Si", 0.1544, 0.5098, 0.7021], ["Si", 0.6711, 0.1863, 0.7007], ["Si", 0.0011, 0.7013, 0.8924], ["O", 0.319, 0.1358, 0.9667], ["O", 0.6824, 0.8444, 0.964], ["Si", 0.51, 0.1671, 0.6514], ["Ti", 0.9834, 0.4363, 0.8779], ["O", 0.4485, 0.3117, 0.9232], ["Si", 0.7087, 0.9808, 0.7942], ["N", 0.1729, 0.141, 0.9045], ["O", 0.1781, 0.1815, 0.6846], ["O", 0.7706, 0.8713, 0.7963], ["O", 0.3141, 0.6554, 0.8406], ["O", 0.5892, 0.3584, 0.7668], ["Ti", 0.3539, 0.2268, 0.8345], ["O", 0.8283, 0.6612, 0.9659], ["O", 0.3042, 0.6683, 0.6364], ["N", 0.6551, 0.836, 0.6407], ["O", 0.9163, 0.9385, 0.6837], ["O", 0.2013, 0.8465, 0.8097], ["O", 0.4856, 0.776, 0.7225], ["Ti", 0.3617, 0.8125, 0.8086], ["O", 0.4287, 0.2054, 0.8709], ["O", 0.8904, 0.5273, 0.8987], ["O", 0.4029, 0.7561, 0.8957], ["O", 0.8509, 0.1923, 0.6377], ["O", 0.3639, 0.1549, 0.6375], ["O", 0.7945, 0.3153, 0.6812], ["O", 0.3539, 0.0346, 0.9176], ["O", 0.1194, 0.7425, 0.9179], ["O", 0.9391, 0.7624, 0.775], ["Si", 0.656, 0.9061, 0.7292], ["Si", 0.1913, 0.3311, 0.672], ["N", 0.0024, 0.4944, 0.6377], ["Ti", 0.3992, 0.5911, 0.7325], ["N", 0.9216, 0.7944, 0.8316], ["Si", 0.1011, 0.8428, 0.836], ["Si", 0.5466, 0.4661, 0.783], ["O", 0.9211, 0.7941, 0.8898], ["Si", 0.8237, 0.9946, 0.9537], ["O", 0.4327, 0.1184, 0.8178], ["Si", 0.1427, 0.686, 0.9497], ["N", 0.6637, 0.0176, 0.6957], ["O", 0.4371, 0.3807, 0.8103], ["Si", 0.2645, 0.7212, 0.8705], ["N", 0.925, 0.0261, 0.8642], ["Si", 0.9936, 0.6622, 0.7599], ["N", 0.1979, 0.8492, 0.966], ["N", 0.0481, 0.3521, 0.6843], ["N", 0.3586, 0.7052, 0.7792], ["Si", 0.8266, 0.7578, 0.7992], ["O", 0.6856, 0.5974, 0.7984], ["O", 0.148, 0.7933, 0.6355], ["Si", 0.1524, 0.6539, 0.6492], ["Si", 0.5159, 0.4802, 0.9301], ["Si", 0.7385, 0.3628, 0.7585], ["N", 0.1751, 0.5413, 0.8913], ["Si", 0.1073, 0.1135, 0.868], ["O", 0.671, 0.6735, 0.6851], ["Si", 0.8388, 0.0838, 0.8883], ["O", 0.6843, 0.3541, 0.9645], ["O", 0.9145, 0.7107, 0.7029], ["N", 0.9906, 0.5358, 0.961], ["O", 0.8574, 0.5185, 0.7453], ["N", 0.7631, 0.8391, 0.7328], ["Si", 0.8439, 0.2808, 0.8172], ["Si", 0.924, 0.3394, 0.6592], ["Si", 0.8185, 0.7926, 0.7036], ["O", 0.8103, 0.6873, 0.636], ["O", 0.68, 0.5507, 0.9197], ["Si", 0.3511, 0.1743, 0.9038], ["O", 0.5255, 0.537, 0.6363], ["Ti", 0.555, 0.8309, 0.8617], ["O", 0.4703, 0.5138, 0.7582], ["O", 0.6674, 0.01, 0.8803], ["N", 0.8949, 0.0576, 0.9208], ["Si", 0.0724, 0.1339, 0.9364], ["O", 0.1686, 0.0147, 0.8497], ["N", 0.1914, 0.5199, 0.7378], ["O", 0.0625, 0.5927, 0.7821], ["O", 0.4164, 0.5342, 0.914], ["O", 0.1831, 0.4301, 0.7941], ["N", 0.1042, 0.724, 0.8622], ["O", 0.5025, 0.5035, 0.9645], ["O", 0.655, 0.985, 0.7607], ["Ti", 0.1894, 0.4325, 0.833], ["N", 0.5694, 0.9375, 0.82], ["Si", 0.3395, 0.0055, 0.9526], ["O", 0.3792, 0.8973, 0.8583], ["Si", 0.6264, 0.9581, 0.6598], ["O", 0.3063, 0.4896, 0.6933], ["N", 0.9864, 0.0053, 0.9641], ["Si", 0.8501, 0.8369, 0.8617], ["O", 0.1499, 0.2862, 0.9579], ["O", 0.8038, 0.128, 0.9665], ["N", 0.2876, 0.6502, 0.953], ["O", 0.8067, 0.3432, 0.7884], ["O", 0.6967, 0.2361, 0.7344], ["Si", 0.6647, 0.6791, 0.6504], ["Si", 0.0876, 0.7692, 0.7024], ["O", 0.0555, 0.0077, 0.6369], ["Ti", 0.8028, 0.5119, 0.9429], ["N", 0.5294, 0.0178, 0.6401], ["Si", 0.0816, 0.0157, 0.6723], ["N", 0.2063, 0.2702, 0.8483], ["O", 0.5222, 0.1727, 0.6867], ["O", 0.7137, 0.2375, 0.841], ["N", 0.6695, 0.7609, 0.8614], ["N", 0.9997, 0.3945, 0.837], ["O", 0.9022, 0.2577, 0.8902], ["N", 0.2014, 0.3425, 0.637], ["N", 0.146, 0.6563, 0.6868], ["O", 0.8423, 0.137, 0.8051], ["Si", 0.1911, 0.561, 0.7731], ["O", 0.6429, 0.3113, 0.6358], ["Si", 0.3189, 0.6082, 0.9176], ["Ti", 0.5297, 0.0815, 0.8444], ["O", 0.1214, 0.7649, 0.7371], ["O", 0.4878, 0.0165, 0.9651], ["O", 0.1581, 0.927, 0.6864]]}, "definitions": "The barrier for holes is the channel's valence edge less the insulator's, and that for electrons is the insulator's conduction edge less the channel's. By our own rule, the glass's valence edge passes over one filled level for every 20 anions, which in oxides usually puts it 0.2 to 0.7 eV under the highest, and with nitrogen can put it further. Its conduction edge passes over up to as many empty levels that are spread over fewer than ten atoms.", "run_times": ["r²SCAN and HSE06 on the channel's crystal (8 atoms): 8 s on 16 vCPUs (Intel Xeon).", "melt, quench and vibrations of the glass with PET-MAD, 6 runs (123 atoms): 1,747 to 1,955 s each on 4 vCPUs (AMD EPYC).", "r²SCAN relaxation of the glass in the DFT code, 6 runs (123 atoms): 165 to 798 s each on 16 vCPUs (Intel Xeon).", "levels of the glass in the DFT code, once with HSE06 and twice with dielectric-dependent PBE0, 6 runs (123 atoms): 426 to 1,666 s each on 16 vCPUs (Intel Xeon).", "melt and quench of the insulator on the channel with PET-MAD, 10 runs (288 atoms): 859 to 1,303 s each on 16 vCPUs (AMD EPYC, Intel Xeon).", "r²SCAN relaxation of the stack in the DFT code, 10 runs (384 atoms): 230 to 464 s each on 16 vCPUs (Intel Xeon)."]}